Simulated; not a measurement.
{"formula": "AcPaPt2Ge2", "space_group": "P-3m1", "property": "relaxed structure and formation energy", "method": {"name": "r²SCAN", "program": "dft", "known_error": "On compounds of Pa to Cm in our tests, with or without rVV10, it missed over 50 measured formation enthalpies by 0.07 to 0.08 eV per atom and 147 volumes by 2.2% on average."}, "notes": ["The values with spin–orbit coupling rest on a further run, with no atom moved. All the others leave it out. With Pa to Cm we haven't tested the coupling's effect on the formation energy against measurement, and it can differ much between functionals and between programs.", "The hull is built from a list of measured and predicted phases of these elements, in the same method. Most of those were relaxed by a learned potential and then loosely by DFT, which in a few left the potential's cell as it was.", "In our tests the cohesive energies of 22 transition metals missed by 0.4 eV per atom on average, and a compound carries its elements' errors in proportion.", "In our tests the cohesive energies of Th to Cm missed by up to 1 eV per atom.", "Our list of phases has no other structure of this formula, so none was compared.", "Few compounds of Pa have been made, so a missing competing phase is likelier than usual.", "Actinium and protactinium have no stable isotopes, so this crystal is radioactive."], "caution": "Some of these results are doubtful; see the notes after them.", "structure": {"cell": {"a": 4.393, "c": 7.983}, "sites": [["Ac", "1a", 0, 0, 0], ["Pa", "1b", 0, 0, 0.5], ["Pt", "2d", "1/3", "2/3", 0.2781], ["Ge", "2d", "1/3", "2/3", 0.7145]], "relaxed_in": "r²SCAN", "before_relaxation": {"source": "a calculated one from the Alexandria database", "space_group": "P-3m1", "cell": {"a": 4.427, "c": 7.931}, "sites": [["Ac", "1a", 0, 0, 0], ["Pa", "1b", 0, 0, 0.5], ["Pt", "2d", "1/3", "2/3", 0.2791], ["Ge", "2d", "1/3", "2/3", 0.7132]]}}, "values": {"formation_energy_eV_per_atom": -1.076, "energy_above_hull_meV_per_atom": 0, "cohesive_energy_eV_per_atom": 5.91, "band_gap_eV": 0.0, "states_at_fermi_level_per_eV_per_atom": 0.13, "unenhanced_sommerfeld_coefficient_mJ_per_K2_per_mol_of_atoms": 0.31, "density_g_per_cm3": 12.36, "volume_Å3_per_atom": 22.24, "magnetic_order": "none", "formation_energy_with_spin_orbit_eV_per_atom": -1.079, "band_gap_with_spin_orbit_eV": 0.0, "states_at_fermi_level_with_spin_orbit_per_eV_per_atom": 0.19, "dimensions_of_bonding": 3, "is_polar": false, "nearest_neighbours_Å": {"Pt–Ge": 2.54, "Pa–Ge": 3.06, "Ac–Pt": 3.37}, "neighbours": {"Ac": "6 Pt at 3.37 Å, 6 Ge at 3.41 Å and 2 Pa at 3.99 Å", "Pa": "6 Ge at 3.06 Å, 6 Pt at 3.09 Å and 2 Ac at 3.99 Å", "Pt": "3 Ge at 2.54 Å, 3 Pa at 3.09 Å and 3 Ac at 3.37 Å", "Ge": "3 Pt at 2.54 Å, 3 Pa at 3.06 Å and 3 Ac at 3.41 Å"}, "lowest_mixture_of_other_formulas": [{"formula": "AcPtGe", "space_group": "I4_1md", "share_of_atoms": 0.5, "formation_energy_eV_per_atom": -1.169, "structure_is_by_analogy": true}, {"formula": "PaPtGe", "space_group": "Cm", "share_of_atoms": 0.5, "formation_energy_eV_per_atom": -0.969, "structure_is_from": "our own calculations"}], "energy_above_that_mixture_meV_per_atom": -7}, "notes_on_the_results": {"notes": ["DFT reaches this structure both by itself and after a learned potential has taken the relaxation's first steps. No distortion of lower symmetry was looked for, except any that an order of spins or orbitals brings, so the crystal may be unstable against one.", "The states at the Fermi level are averaged over about 0.1 eV. Its bands overlap so little that this average may be what gives it most of them, so they and the Sommerfeld coefficient are only rough.", "The formation energy is relative to fcc Ac, tetragonal Pa, fcc Pt and diamond Ge.", "No lower state came from starting with parallel or opposed spins.", "It has no gap, as the valence and conduction bands overlap, by at least 0.04 eV. DFT can miss strong correlation in the 5f bands of protactinium, so the real states at the Fermi level may be quite different.", "With spin–orbit coupling it has no gap, as the valence and conduction bands overlap by at least 0.03 eV. Without it there is none, as they overlap by at least 0.04 eV. The two overlaps come from different k-points, so a change in them needn't all be the coupling's.", "Its bands, in r²SCAN, touch or overlap only slightly, and that functional can close a real gap."]}, "run_times": {"relaxation_and_ground_state": ["The learned potential PET-MAD, first guess at the structure, which DFT may not use (6 atoms): 15 s on 4 vCPUs (AMD EPYC).", "r²SCAN single point, 8 runs: from 16 s (6 atoms, 288 k-points, light settings) to 78 s (6 atoms, 288 k-points, spin-polarised, light settings) on 4 vCPUs (Intel Xeon), summing to 5.7 min.", "r²SCAN single point, 2 runs (12 atoms, 144 k-points, spin-polarised, light settings): 53 to 54 s each on 16 vCPUs (Intel Xeon).", "r²SCAN relaxation, 2 runs (6 atoms): 49 s (144 k-points, 4 steps) and 2.9 min (375 k-points, 10 steps) on 4 vCPUs (Intel Xeon).", "r²SCAN single point with band energies, 2 runs (6 atoms, 375 k-points): 29 s (bands at 17 k-points) and 47 s (bands at 202 k-points) on 4 vCPUs (Intel Xeon).", "r²SCAN single point with band energies (6 atoms, 375 k-points, bands at 687 k-points): 28 s on 16 vCPUs (Intel Xeon).", "r²SCAN single point with density of states (6 atoms, 196 k-points, 1,568-point k-mesh for the density of states): 35 s on 4 vCPUs (Intel Xeon).", "r²SCAN+SOC single point with density of states (6 atoms, 196 k-points, 1,568-point k-mesh for the density of states): 96 s on 16 vCPUs (Intel Xeon).", "r²SCAN+SOC single point with band energies (6 atoms, 196 k-points, bands at 8 k-points): 1.7 min on 4 vCPUs (Intel Xeon).", "Together these used 1.9 vCPU-hours."]}}